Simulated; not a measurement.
{"formula": "GaVO3", "space_group": "Cmcm", "property": "band gap and magnetic moments under pressure", "method": {"name": "r²SCAN+U (U = 1 eV on V), from cells of slightly less and more volume with the shape and atoms relaxed, at 0 K", "program": "dft", "known_error": "In our tests of r²SCAN on nine mostly stiff crystals without moments, the gap's dE/d ln V was on average 1.0 eV from the measured one and its dE/dP 7 meV per GPa, though a soft crystal's error per GPa can be many times that, and those tests say nothing of a magnet's slopes."}, "notes": ["The remaining notes are on the crystal's structure and ground state.", "In our tests on oxides, the gap in r²SCAN with a U missed measured ones by 0.5 eV on average, and was about as often too wide as too narrow.", "r²SCAN+U can choose the wrong magnetic order, or give one to a crystal that really has none."], "caution": "Some of these results are doubtful; see the notes after them.", "values": {"gap_slope_with_pressure_meV_per_GPa": 3.1, "gap_slope_with_log_volume_eV": -0.64, "least_direct_gap_slope_with_log_volume_eV": -1.49, "log_moment_slope_with_log_volume": 0.31, "hydrostatic_bulk_modulus_GPa": 205}, "structure": {"cell": {"a": 3.088, "b": 12.163, "c": 5.375}, "sites": [["Ga", "4c", 0, 0.0618, 0.25], ["V", "4c", 0, 0.3102, 0.25], ["O", "4c", 0, 0.4791, 0.25], ["O", "8f", 0, 0.169, 0.0056]], "relaxed_in": "r²SCAN+U (U = 1 eV on V)", "starting_structure": "a calculated one from the Alexandria database"}, "ground_state": {"method": "r²SCAN+U", "program": "dft", "energy_above_hull_meV_per_atom": 74, "band_gap_eV": 2.09, "magnetic_order": "antiferromagnetic"}, "notes_on_the_results": {"notes": ["With 2% less and more volume (steps of 0.02 in ln V), and the shape and atoms relaxed, in the same magnetic order, the pressure changes by +4.27 and −3.91 GPa, which is a bulk modulus of 205 GPa. Each 1% of volume changes a by 0.35%, b by 0.28% and c by 0.37%.", "The r²SCAN+U gap changes by +13 meV when squeezed and by −13 meV when stretched, so dE/d ln V is −0.64 eV and dE/dP is 3.1 meV per GPa.", "The least direct gap changes by +30 meV when squeezed and by −30 meV when stretched, so its dE/d ln V is −1.49 eV and its dE/dP is 7.3 meV per GPa.", "The integral of the spin density's size, which is 0.41 μB per atom, changes by −0.62% when squeezed and by +0.61% when stretched, so d ln m/d ln V is 0.31.", "A slope of under 1 eV in the volume is within the method's error, so even its sign is unsure.", "The remaining notes are on the crystal's structure and ground state.", "The crystal lies 74 meV per atom above another structure of this formula, one from our own calculations in space group C2/c."]}, "run_times": {"this_property": ["r²SCAN+U relaxation in a fixed cell, 9 runs (20 atoms, 210 k-points, spin-polarised): from 41 s (2 steps) to 99 s (5 steps) on 16 vCPUs, summing to 11 min.", "r²SCAN+U single point with band energies, 3 runs (20 atoms, 210 k-points, bands at 110 k-points, spin-polarised): 26 to 39 s each on 16 vCPUs, summing to 96 s.", "Together these used 3.3 vCPU-hours."]}}